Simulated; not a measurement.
{"formula": "K2Pb2S3", "space_group": "I2_13", "property": "effective masses", "method": {"name": "r²SCAN+rVV10 without spin–orbit coupling or phonons, as the bare bands' conductivity masses, averaged over each edge's carriers at 300 K", "program": "The DFT code and BoltzTraP2 26.3.1"}, "notes": ["The distance to the next band is the least at one k-point, among the states within 0.1 eV of the edge.", "Spin–orbit coupling on its heavy atoms can change the masses markedly.", "Coordinates of k are in the reciprocal axes of the conventional cell.", "The remaining notes are on the crystal's structure and ground state.", "Without spin–orbit coupling, the gap in r²SCAN+rVV10 of a compound of Pb, Bi or Po can be far wider than the real one, as it is in PbTe and Bi₂Te₃.", "With spin–orbit coupling a gap in r²SCAN+rVV10 is usually too narrow, so it needn't be nearer the real one than the gap without."], "caution": "Some of these results are doubtful; see the notes after them.", "structure": {"cell": {"a": 9.415}, "sites": [["K", "8a", 0.0538, 0.0538, 0.0538], ["Pb", "8a", 0.2789, 0.2789, 0.2789], ["S", "12b", 0.3398, 0, 0.25]], "relaxed_in": "r²SCAN+rVV10", "starting_structure": "a calculated one, made by putting other elements into a structure from the Materials Project or the Crystallography Open Database and relaxing it with the learned potential PET-OMat"}, "values": {"electron_mass_mₑ": 0.36, "electron_density_of_states_mass_mₑ": 1.3, "effective_density_of_conduction_states_at_300_K_per_cm3": 3.6e+19, "conduction_bottom_at": "near k = (0.45, 0, 0)", "distance_to_the_next_conduction_band_eV": 0.27, "hole_mass_mₑ": 6.2, "hole_density_of_states_mass_mₑ": 12, "effective_density_of_valence_states_at_300_K_per_cm3": 1.1e+21, "valence_top_at": "near k = (0.73, 0.27, 0.2)", "distance_to_the_next_valence_band_eV": 0.19}, "ground_state": {"method": "r²SCAN+rVV10", "program": "dft", "energy_above_hull_meV_per_atom": 44, "magnetic_order": "none"}, "notes_on_the_results": {"notes": ["HSE06 puts the valence top at H, so the holes' masses may differ from these.", "The remaining notes are on the crystal's structure and ground state.", "The crystal lies 44 meV per atom above another structure of this formula, one from our own calculations in space group Fdd2."], "on_the_method": {"known_error": "We have no test on bands as narrow as its holes', whose masses depend strongly on the functional, and whose real carriers often hop as small polarons."}}, "run_times": {"this_property": ["r²SCAN+rVV10 single point with band energies, 2 runs (14 atoms, 3×3×3 k-mesh): 6 s (bands at 2 k-points) and 11 s (bands at 11 k-points) on 4 vCPUs (AMD EPYC).", "r²SCAN+rVV10 single point with band energies, 5 runs (14 atoms, 3×3×3 k-mesh): from 11 s (bands at 78 k-points) to 41 s (bands at 320 k-points) on 16 vCPUs, summing to 1.9 min.", "BoltzTraP2, band interpolation and Boltzmann transport (14 atoms, 8 bands, 545 irreducible k-points): 8 s on 4 vCPUs (AMD EPYC).", "Together these used 32 vCPU-minutes."]}}